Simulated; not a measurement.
{"formula": "C11H14BCoF4", "space_group": "Cc", "property": "Bader charges", "method": {"name": "r²SCAN+rVV10, with Bader's analysis of the density", "program": "our DFT code", "known_error": "In our tests on over 100 crystals, our DFT code's and VASP's mean charges of an element differed by 0.01 e in the median, and by about 0.3 e at most, in perchlorates, where our DFT code's match a calculation with all the electrons."}, "notes": ["Sites are numbered by element in the order of the structure's list, and are given only where an element's atoms differ by 0.05 e or more.", "A Bader charge is not an oxidation state: in a salt it's usually smaller, and in an alloy it also counts how the atoms share the space.", "Our own script averages the atoms' charges, and gives any maximum of the density on a bond between two like atoms of a non-metal or metalloid to those atoms.", "The remaining notes are on the crystal's structure and ground state.", "In a crystal of molecules, the gap in r²SCAN+rVV10 was typically 35 to 45% narrower than by G₀W₀ in our tests."], "structure": {"cell": {"a": 11.071, "b": 10.397, "c": 9.421, "beta": 91.45}, "sites": [["Co", "4a", -0.0003, 0.2491, 0.0054], ["B", "4a", 0.0513, 0.3208, 0.5092], ["C", "4a", 0.1286, 0.11, 0.017], ["C", "4a", 0.1343, 0.1885, 0.1402], ["C", "4a", 0.1468, 0.1918, 0.8967], ["C", "4a", 0.1559, 0.3182, 0.0961], ["C", "4a", 0.165, 0.3194, 0.9463], ["C", "4a", 0.3649, 0.3622, 0.4039], ["C", "4a", 0.3741, 0.2283, 0.6627], ["C", "4a", 0.3738, 0.237, 0.3471], ["C", "4a", 0.377, 0.1213, 0.4275], ["C", "4a", 0.3849, 0.1174, 0.5781], ["C", "4a", 0.3965, 0.4738, 0.3112], ["H", "4a", 0.1107, 0.0079, 0.0138], ["H", "4a", 0.1202, 0.1587, 0.2484], ["H", "4a", 0.1432, 0.1632, 0.7864], ["H", "4a", 0.1567, 0.4011, 0.1646], ["H", "4a", 0.1729, 0.4039, 0.881], ["H", "4a", 0.3001, 0.3843, 0.4839], ["H", "4a", 0.3009, 0.2954, 0.646], ["H", "4a", 0.3154, 0.4928, 0.7533], ["H", "4a", 0.4018, 0.2271, 0.2379], ["H", "4a", 0.4078, 0.221, 0.7713], ["H", "4a", 0.3996, 0.0334, 0.3721], ["H", "4a", 0.4221, 0.0293, 0.6231], ["H", "4a", 0.4304, 0.4447, 0.8735], ["H", "4a", 0.4627, 0.448, 0.2321], ["F", "4a", 0.0807, 0.3914, 0.3883], ["F", "4a", 0.0982, 0.1958, 0.4998], ["F", "4a", 0.1009, 0.3813, 0.6308], ["F", "4a", 0.4253, 0.1852, 0.0185]], "relaxed_in": "r²SCAN+rVV10", "starting_structure": "a measured one from the Crystallography Open Database"}, "values": {"mean_charges_e": {"Co": 0.8, "B": 2.51, "C": -0.11, "H": 0.1, "F": -0.87}, "charges_of_unlike_sites_e": {"C1": -0.13, "C2": -0.12, "C3": -0.13, "C4": -0.12, "C5": -0.09, "C6": -0.09, "C7": -0.15, "C8": -0.13, "C9": -0.11, "C10": -0.12, "C11": -0.01, "H1": 0.15, "H2": 0.13, "H3": 0.11, "H4": 0.15, "H5": 0.14, "H6": 0.08, "H7": 0.09, "H8": 0.02, "H9": 0.13, "H10": 0.09, "H11": 0.11, "H12": 0.11, "H13": 0.05, "H14": 0.02}, "mean_basin_volumes_Å3": {"Co": 9.5, "B": 1.0, "C": 10.4, "H": 5.8, "F": 15.4}}, "ground_state": {"method": "r²SCAN+rVV10", "program": "our DFT code", "energy_above_hull_meV_per_atom": 112, "magnetic_order": "none"}, "notes_on_the_results": {"notes": ["The remaining notes are on the crystal's structure and ground state.", "Its volume ends 8% smaller than in the measured structure from which it began. The calculation leaves out thermal and zero-point expansion."]}, "run_times": {"this_property": ["Our DFT code, r²SCAN+rVV10 single point with Bader charges (62 atoms, 75 k-points): 2.0 min on 16 vCPUs (Intel Xeon)."]}}